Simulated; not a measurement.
{"formula": "Mg3HgS4", "space_group": "P-43m", "property": "Seebeck coefficient against doping and temperature", "of": {"carriers": "electrons"}, "method": {"name": "Boltzmann equation at a constant relaxation time, on r²SCAN's bands with spin–orbit coupling", "program": "The DFT code and BoltzTraP2 26.3.1", "known_error": "In our only tests with gaps over 1 eV in r²SCAN, on three oxides and TiCoSb, whose gaps reach 2.2 eV, it fell short of all 14 measured coefficients, typically by a third."}, "notes": ["BoltzTraP2 interpolated the bands from 129 k-points that symmetry leaves distinct, and misses further points near the edges by about 2 meV.", "Each mass is that of one parabolic band with as many electrons and the same conductivity or Seebeck coefficient.", "While one sign of carrier conducts, the coefficient depends on how the relaxation time changes with energy, and not on its length. The second set of values has scattering in proportion to the density of states, which in doped crystals missed measurements by more, nearly always falling short, and sometimes had the wrong sign.", "Doping only moves the Fermi level in the static crystal's bands, which is crude at 10²¹ per cm³. Phonon drag and polarons are left out, and whether the crystal can be so doped or so heated isn't calculated.", "The remaining notes are on the crystal's structure and ground state.", "The gap in r²SCAN is typically 20 to 30% too narrow, by our tests."], "caution": "Some of these results are doubtful; see the notes after them.", "values": {"net_doping_per_cm3": [1e+18, 1e+19, 1e+20, 1e+21], "seebeck_coefficient_microvolt_per_K": {"300 K": [-309, -133, -36, null], "600 K": [-401, -211, -72, null], "900 K": [-458, -264, -108, null]}, "seebeck_coefficient_with_scattering_by_density_of_states_microvolt_per_K": {"300 K": [-259, -94, -15, null], "600 K": [-347, -161, -32, null], "900 K": [-398, -206, -51, null]}, "conductivity_over_relaxation_time_1e18_per_ohm_m_s": {"300 K": [0.11, 1.1, 9.2, null], "600 K": [0.11, 1.0, 8.9, null], "900 K": [0.1, 0.99, 8.6, null]}, "fermi_level_above_the_conduction_band_bottom_eV": {"300 K": [-0.02, 0.06, 0.29, null], "600 K": [-0.11, 0.03, 0.28, null], "900 K": [-0.22, -0.03, 0.26, null]}, "conductivity_mass_in_electron_masses": {"300 K": [0.25, 0.25, 0.31, null], "600 K": [0.26, 0.27, 0.32, null], "900 K": [0.28, 0.28, 0.33, null]}, "seebeck_mass_in_electron_masses": {"300 K": [0.24, 0.24, 0.26, null], "600 K": [0.24, 0.24, 0.27, null], "900 K": [0.25, 0.25, 0.28, null]}, "highest_power_factor_over_relaxation_time_1e10_W_per_m_K2_s": {"300 K": 2.0, "600 K": 5.4, "900 K": 12}, "doping_at_that_power_factor_per_cm3": {"300 K": 1e+19, "600 K": 3e+20, "900 K": 3e+20}, "seebeck_coefficient_at_that_power_factor_microvolt_per_K": {"300 K": -133, "600 K": -51, "900 K": -73}, "with_a_coefficient_of_at_least_100_microvolt_per_K": {"highest_power_factor_over_relaxation_time_1e10_W_per_m_K2_s": {"600 K": 5.4, "900 K": 10}, "doping_at_that_power_factor_per_cm3": {"600 K": 3e+19, "900 K": 1e+20}, "seebeck_coefficient_at_that_power_factor_microvolt_per_K": {"600 K": -135, "900 K": -102}}, "gap_of_these_bands_eV": 2.38}, "structure": {"cell": {"a": 5.724}, "sites": [["Mg", "3c", 0, 0.5, 0.5], ["Hg", "1a", 0, 0, 0], ["S", "4e", 0.2587, 0.2587, 0.2587]], "relaxed_in": "r²SCAN", "starting_structure": "a calculated one, made by putting other elements into a structure from the Materials Project or the Crystallography Open Database and relaxing it with the learned potential PET-OMat"}, "ground_state": {"method": "r²SCAN", "program": "dft", "energy_above_hull_meV_per_atom": 34, "magnetic_order": "none"}, "notes_on_the_results": {"notes": ["The bands have a gap of 2.38 eV, against a gap of 2.40 eV without spin–orbit coupling.", "Within 0.3 eV of their bottom, the conduction bands have minima at Γ (one valley).", "A null Seebeck coefficient at one doping is where the Fermi level would lie over 0.5 eV beyond the gap, which wasn't calculated.", "The highest power factor is sought among the dopings of 10¹⁷ to 10²¹ per cm³ that give the coefficient the carriers' own sign, and leave the Fermi level within 0.5 eV of the gap. At 600 and 900 K it is still rising at one of those limits. At 600 and 900 K its coefficient is under 100 μV/K in size, so the carriers' own conduction of heat would leave a poor thermoelectric."]}, "run_times": {"this_property": ["r²SCAN+SOC single point with band energies (8 atoms, 54 k-points, bands at 19 k-points): 24 s on 4 vCPUs (Intel Xeon).", "r²SCAN+SOC single point with band energies, 2 runs (8 atoms, 54 k-points): 22 s (bands at 79 k-points) and 25 s (bands at 59 k-points) on 16 vCPUs (Intel Xeon).", "BoltzTraP2, band interpolation and Boltzmann transport (8 atoms, 18 bands, 129 irreducible k-points): 8 s on 4 vCPUs (AMD EPYC).", "BoltzTraP2, band interpolation and search for valleys (8 atoms, 18 bands, 129 irreducible k-points): 3 s on 4 vCPUs (AMD EPYC).", "Together these used 15 vCPU-minutes."]}}